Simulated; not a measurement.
{"formula": "MgMn2Sb4O12", "space_group": "P1", "property": "band gap and magnetic moments under pressure", "method": {"name": "r²SCAN+U (U = 1.7 eV on Mn), from cells of slightly less and more volume with the shape and atoms relaxed, at 0 K", "program": "dft", "known_error": "In our tests of r²SCAN on nine mostly stiff crystals without moments, the gap's dE/d ln V was on average 1.0 eV from the measured one and its dE/dP 7 meV per GPa, though a soft crystal's error per GPa can be many times that, and those tests say nothing of a magnet's slopes."}, "notes": ["The slopes leave out spin–orbit coupling, which can change them.", "The remaining notes are on the crystal's structure and ground state.", "In our tests on oxides, the gap in r²SCAN with a U missed measured ones by 0.5 eV on average, and was about as often too wide as too narrow.", "r²SCAN+U can choose the wrong magnetic order, or give one to a crystal that really has none."], "caution": "The crystal's structure or ground state is in some doubt; see the notes after the results.", "values": {"gap_slope_with_pressure_meV_per_GPa": -13.7, "gap_slope_with_log_volume_eV": 1.23, "least_direct_gap_slope_with_log_volume_eV": 1.18, "log_moment_slope_with_log_volume": 0.03, "hydrostatic_bulk_modulus_GPa": 89.7}, "structure": {"cell": {"a": 6.367, "b": 6.115, "c": 6.918, "alpha": 71.71, "beta": 77.4, "gamma": 87.8}, "sites": [["Mg", "1a", -0.0069, -0.0212, 0.0218], ["Mn", "1a", 0.0669, 0.4149, 0.4944], ["Mn", "1a", 0.5996, 0.2929, 0.8404], ["Sb", "1a", 0.0235, 0.4808, 0.9946], ["Sb", "1a", 0.3272, 0.8578, 0.6644], ["Sb", "1a", 0.4313, 0.7499, 0.1636], ["Sb", "1a", 0.6779, 0.1714, 0.3521], ["O", "1a", 0.0149, 0.8086, 0.8036], ["O", "1a", -0.0007, 0.1691, 0.2211], ["O", "1a", 0.0621, 0.6417, 0.1903], ["O", "1a", 0.2609, 0.7337, 0.4538], ["O", "1a", 0.3512, 0.1792, 0.462], ["O", "1a", 0.3409, 0.5302, 0.8608], ["O", "1a", 0.3467, 0.9951, 0.9], ["O", "1a", 0.6448, 0.0138, 0.1333], ["O", "1a", 0.6387, 0.8637, 0.5613], ["O", "1a", 0.7033, 0.4518, 0.0978], ["O", "1a", 0.7379, 0.3285, 0.534], ["O", "1a", 0.9775, 0.3071, 0.8151]], "relaxed_in": "r²SCAN+U (U = 1.7 eV on Mn)", "starting_structure": "a calculated one from the Materials Project"}, "ground_state": {"method": "r²SCAN+U", "program": "dft", "energy_above_hull_meV_per_atom": 130, "band_gap_eV": 1.86, "band_gap_with_spin_orbit_eV": 1.87, "magnetic_order": "ferrimagnetic"}, "notes_on_the_results": {"notes": ["With 2% less and more volume (steps of 0.02 in ln V), and the shape and atoms relaxed, in the same magnetic order, the pressure changes by +1.87 and −1.71 GPa, which is a bulk modulus of 89.7 GPa. Each 1% of volume changes a by 0.39%, b by 0.33% and c by 0.22%, and the angles too.", "The r²SCAN+U gap changes by −28 meV when squeezed and by +22 meV when stretched, so dE/d ln V is 1.23 eV and dE/dP is −13.7 meV per GPa.", "The least direct gap changes by −27 meV when squeezed and by +20 meV when stretched, so its dE/d ln V is 1.18 eV and its dE/dP is −13.2 meV per GPa.", "The integral of the spin density's size, which is 0.52 μB per atom, changes by −0.07% when squeezed and by +0.07% when stretched, so d ln m/d ln V is 0.03.", "The remaining notes are on the crystal's structure and ground state.", "The crystal's relaxation moved far from the starting structure.", "Another structure of this formula, one from the Materials Project in space group P1 too but with its atoms arranged differently, lies 12 meV per atom below the crystal.", "Its opposed Mn moments are equal, as in an antiferromagnet, and it counts as ferrimagnetic only because no symmetry relates their sites."]}, "run_times": {"this_property": ["r²SCAN+U relaxation in a fixed cell, 11 runs (19 atoms, 150 k-points, spin-polarised): from 83 s (6 steps) to 4.8 min (7 steps) on 16 vCPUs, summing to 32 min.", "r²SCAN+U single point with band energies, 3 runs (19 atoms, 150 k-points, spin-polarised): from 31 s (bands at 78 k-points) to 89 s (bands at 77 k-points) on 16 vCPUs, summing to 2.6 min.", "Together these used 9.3 vCPU-hours."]}}